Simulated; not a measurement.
{"formula": "SnO2", "space_group": "Pbcn", "property": "orbital make-up of the electronic states", "method": {"name": "r²SCAN, with Löwdin's projections of the states", "program": "our DFT code", "known_error": "In our tests on 61 crystals, our DFT code and VASP agreed within 0.05 eV on a centre and 1 point on a share nine times in ten, but another choice of orbitals often changes a share by 10 to 60% of itself, and typically moves a centre by 0.1 eV, or by 0.3 for an early metal's d and 0.7 for a metal's p."}, "notes": ["Our DFT code projects the states on free atoms' orbitals, made orthogonal by Löwdin's method, and our own script averages over energy, so counts and shares are approximate.", "A shell's centre is the mean energy of the middle 80% of its filled states, over all its element's atoms, and its marks are the means around their 10% and 90% points. Its count includes its share of the bonds, so a formally empty shell has one too.", "What a shell has below the lowest energy that is counted, as in the 2s bands of N, O and F, is left out, so its count can be short.", "Energies are from the valence-band top, and states are counted down to −12 eV, or −17 for Sn 5s. A shell may have gaps between its marks, so its centre is a mean and needn't be a level. Weight in a distant band can pull a mark far out, and the centre too.", "The shares of the highest filled and the lowest empty state are means over any states that are degenerate with them. Those within 0.3 eV can differ, since a flatter band nearby can outweigh that state.", "The rest of the states lies in shells that aren't named, such as most elements' outer s, or in no orbital, as between the atoms.", "These states are calculated without spin–orbit coupling, which would split Sn 5p.", "The remaining notes are on the crystal's structure and ground state.", "The gap of an oxide of Zn, Cd, In or tetravalent Sn in r²SCAN is often half the real one."], "structure": {"cell": {"a": 4.731, "b": 5.744, "c": 5.239}, "sites": [["Sn", "4c", 0, 0.165, 0.25], ["O", "8d", 0.2298, 0.1077, 0.5789]], "relaxed_in": "r²SCAN", "starting_structure": "a calculated one from the Open Quantum Materials Database"}, "values": {"filled_shells": {"Sn 5s": {"electrons_per_atom": 0.7, "centre_eV": -6.34, "lower_mark_eV": -8.9, "upper_mark_eV": -4.1}, "Sn 5p": {"electrons_per_atom": 0.9, "centre_eV": -3.55, "lower_mark_eV": -5.3, "upper_mark_eV": -1.9}, "O 2p": {"electrons_per_atom": 5.0, "centre_eV": -2.11, "lower_mark_eV": -5.5, "upper_mark_eV": -0.3}}, "shares_within_0.3_eV_of_the_valence_band_top_percent": {"O 2p": 98, "the rest": 1}, "shares_within_0.3_eV_of_the_conduction_band_bottom_percent": {"Sn 5s": 62, "O 2p": 8, "Sn 5p": 2, "the rest": 28}, "shares_of_the_highest_filled_state_percent": {"O 2p": 99, "the rest": 1}, "shares_of_the_lowest_empty_state_percent": {"Sn 5s": 67, "O 2p": 3, "the rest": 30}}, "ground_state": {"method": "r²SCAN", "program": "our DFT code", "energy_above_hull_meV_per_atom": 17, "magnetic_order": "none"}, "notes_on_the_results": {"notes": ["The remaining notes are on the crystal's structure and ground state.", "The crystal lies 17 meV per atom above another structure of this formula, one from the Materials Project in space group P4_2/mnm."]}, "run_times": {"this_property": ["Our DFT code, r²SCAN single point with density of states (12 atoms, 150 k-points, 1,320-point k-mesh for the density of states): 18 s on 16 vCPUs (AMD EPYC)."]}}